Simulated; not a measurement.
{"subject": "Diffusion of one Cu adatom on Mo(110) with Ga in a quarter of its top layer", "series": ["Adatoms on Mo(110) with Ga in a quarter of its top layer, in which the adatom changes", "Cu adatoms on Mo(110), with a solute in a quarter of its top layer, in which the solute changes"], "substrate": "The cell has Ga₄Mo₆₀ and one adatom, in 10.89 × 10.89 Å at 109°, and is 22.2 Å high. It was cut from the bcc crystal (a = 3.143 Å in r²SCAN+rVV10), with close-packed rows along x, and its lowest 32 atoms are held. The added element's arrangement is a chosen model, p(2×2), and wasn't compared with others, such as mixed, clustered or misfitted ones. The clean slab was relaxed in each semilocal method, also from one random shake, which found nothing lower by over 0.02 eV. No other reconstruction was tried, whatever the real face does.", "method": {"r²SCAN+rVV10": "Plane-wave PAW in the DFT code, with a cutoff of 450 eV (the middle of a smooth one), 3 × 3 k-points centred on Γ, Gaussian smearing of 0.15 eV extrapolated to zero, and a dipole correction. Sites and saddles were run without spin, unless a test of each found a lower magnetic state. Each site and saddle is converged to 0.03 eV/Å on DFT's own forces, and each saddle's DFT curvature along its path is negative or nearly zero, unless a doubt says otherwise. Forces had an SCF tolerance of 1e-6 eV an atom, which is looser than the default. Each energy had the default, and the program's search for lower electronic states.", "PBEsol": "Converged in the same way at its own lattice constant (-0.4%), with a cutoff of 420 eV. Its points began at r²SCAN+rVV10's, and it had no search of its own for other sites or paths.", "RPBE": "Converged in the same way at its own lattice constant (+1.0%), with a cutoff of 420 eV. Its points began at r²SCAN+rVV10's, and it had no search of its own for other sites or paths.", "search": "The learned potential PET-MAD-S v1.6.0 and then PET-OMat-S v1.0.0, corrected to this case's 27 r²SCAN+rVV10 points, proposed the structures. From 14 unlike places it found 2 sites and traced 4 paths between sites, and 5 exchanges with one surface atom, of which DFT followed the lowest if it came within about 0.6 eV of the hops. Every energy here is DFT's, but which sites a saddle joins, and the stability of each point in other directions, rest on that corrected potential.", "left_out": "The energies have no zero-point or thermal part, and no spin–orbit coupling. The cell is neutral, and the surface has no defects but those named."}, "known_errors": ["No measurement on a strained, capped, alloyed or partly covered metal was compared. Against 87 measured barriers on flat faces, mostly of metals, r²SCAN+rVV10's median error is 26% (0.08 eV), more often too high than too low, which misses our mark of 20%. Between cases that share an adatom or a substrate and differ by over 0.1 eV, it has the right order in 169 of 186 pairs, with a mean error of 47% of the mean difference. The measurements have errors too, and those of different laboratories sometimes differ severalfold. On the 67 that all three have, the median errors are 25% in r²SCAN+rVV10, 26% in PBEsol and 19% in RPBE.", "Against 26 measured adsorption energies of metal atoms, nearly all on metals, r²SCAN+rVV10's median error is 26% (0.53 eV; always guessing the measured median gives 15%), and it binds too strongly in 21. That misses our mark of 10%.", "A harder search from other starts, begun on another potential, was made for 24 random cases of this sort. It changed none of 31 barriers by over 0.03 eV, and 2 more had a value in only one of the searches. Rearranged structures are only met by chance, and it met one over 0.1 eV below the usual search's lowest in 1 of those cases. In one its lowest site was 1.6 eV (20%) higher.", "In 15 random cases on flat metals, two more layers with a finer k-mesh and more vacuum changed barriers by a mean of 0.01 eV (2% of their mean size) and at most 0.03 eV, and adsorption energies by a mean of 0.04 eV (1% or less of their mean size) and at most 0.14 eV. In 1 case the larger cell gave no barrier. In one more the two cells' lowest sites were unlike structures, 2.8 eV apart.", "In 11 random cases on flat metals, a wider cell changed barriers by a mean of 0.01 eV (3% of their mean size) and at most 0.07 eV, and adsorption energies by a mean of 0.04 eV (1% of their mean size) and at most 0.11 eV. In one more the two cells' lowest sites were unlike structures, 1.1 eV apart."], "meanings": "An adsorption energy is from the clean slab and the free atom, and is negative where the atom binds. A barrier for hopping is the highest saddle on the lowest route that was found from the adatom's lowest site to a copy of it, less that site's energy. A structure counts as rearranged, and not as a site, if an atom of the slab has left its place, or if the adatom lies over 2 Å below where it would touch the slab from above (by covalent radii). In an exchange the adatom takes a surface atom's place, and that atom becomes the adatom. Its barrier also counts from the lowest site.", "energies_eV": {"barrier for hopping, in the easiest direction": {"r²SCAN+rVV10": 0.42, "PBEsol": 0.463, "RPBE": 0.432}, "barrier for exchange with a surface atom": {"r²SCAN+rVV10": 0.949, "PBEsol": 0.908, "RPBE": 0.972}, "adsorption energy": {"r²SCAN+rVV10": -3.554, "PBEsol": -3.583, "RPBE": -2.789}}, "agreement_between_methods": ["The barrier for hopping spans 0.043 eV among these 3 methods, or 10% of their mean size.", "The adsorption energy spans 0.794 eV among these 3 methods, or 24% of their mean size.", "Of the easiest hop and exchange, the easiest hop is lower in r²SCAN+rVV10, PBEsol and RPBE.", "They agree on the sign of each energy that more than one of them gives."], "rates_per_second": {"about": "At 25, 100, 250 and 400 °C, for crossing one copy of that saddle from the site that its barrier counts from, by transition-state theory with no tunnelling or recrossing. Every method takes r²SCAN+rVV10's prefactors, which treat the adatom alone, on a held slab, as a quantum harmonic oscillator. The prefactors haven't been checked against measurements, and an error of 0.1 eV in a barrier changes a rate 49-fold at 25 °C and 5.6-fold at 400 °C.", "hopping, in the easiest direction": {"prefactor": "1.2e12, 1.2e12, 1.3e12, 1.3e12 (from vibrations of 1.4, 3.4 and 5.1 THz at the site, and 3.5 and 5.6 THz across the saddle)", "r²SCAN+rVV10": "9.9e4, 2.7e6, 1.1e8, 9.0e8", "PBEsol": "1.9e4, 7.0e5, 4.3e7, 4.3e8", "RPBE": "6.2e4, 1.8e6, 8.6e7, 7.3e8", "fastest_over_slowest": "5.3, 3.8, 2.6, 2.1"}, "exchange with a surface atom": {"prefactor": "1.2e12, 1.2e12, 1.3e12, 1.3e12 (assumed to be that for hopping in the easiest direction, so these rates may be tenfold off or more)", "r²SCAN+rVV10": "1.1e-4, 1.9e-1, 9.0e2, 9.8e4", "PBEsol": "5.6e-4, 6.8e-1, 2.2e3, 2.0e5", "RPBE": "4.6e-5, 9.3e-2, 5.4e2, 6.6e4", "fastest_over_slowest": "12, 7.3, 4.1, 3"}}, "routes_in_r²SCAN+rVV10": {"barrier for hopping, in the easiest direction": "Routes of this height span the whole plane. On the corrected potential one of them has 2 moves, of 2.5 and 3.0 Å, and advances by (5.4, 0.0) Å.", "barrier for exchange with a surface atom": "On the corrected potential the Ga atom that is pushed out ends 2.8 Å from where the adatom was."}, "sites_and_saddles_in_r²SCAN+rVV10": {"lowest site": {"place": "0.3 Å from a long bridge (the lattice's own site)", "nearest_neighbours_A": "2 Mo at 2.52, 1 Mo at 2.69", "height_over_the_clean_slab's_outermost_atom_A": 1.62, "most_displaced_atom_of_the_slab": "Mo, by 0.11 Å", "adatom's_Bader_charge_e": -0.26, "adatom's_Hirshfeld_moment_muB": 0.0, "change_in_the_work_function_eV": -0.1, "atoms_around_the_adatom_A": "Cu 0.00 0.00 0.00; Mo 1.24 1.18 -1.85; Mo -0.70 -1.56 -1.85; Mo -1.59 1.13 -1.85; Ga 2.05 -1.45 -1.60; Mo 0.31 -0.22 -3.93; Ga 0.25 3.70 -1.61; Ga -3.40 -1.47 -1.61"}, "saddle of the hop": {"energy_over_the_lowest_site_eV": 0.42, "place": "a short bridge", "nearest_neighbours_A": "1 Ga at 2.36, 1 Mo at 2.40", "height_over_the_clean_slab's_outermost_atom_A": 1.72, "most_displaced_atom_of_the_slab": "Ga, by 0.14 Å", "adatom's_Bader_charge_e": -0.18, "adatom's_Hirshfeld_moment_muB": 0.0, "change_in_the_work_function_eV": -0.12, "adatom's_rough_share_of_the_motion_along_the_path": 0.98, "atoms_around_the_adatom_A": "Cu 0.00 0.00 0.00; Ga 1.51 -0.01 -1.82; Mo -1.36 -0.02 -1.98; Mo 0.48 2.53 -1.95; Mo -0.41 -2.55 -1.95; Mo -2.24 2.55 -1.97; Mo 2.32 -2.60 -1.96"}, "saddle of the exchange": {"energy_over_the_lowest_site_eV": 0.949, "nearest_neighbours_A": "1 Ga at 2.22, 2 Mo at 2.52, 1 Mo at 2.53", "height_over_the_clean_slab's_outermost_atom_A": 0.77, "most_displaced_atom_of_the_slab": "Ga, by 1.50 Å, with its neighbours 1 Cu at 2.22, 1 Mo at 2.53, 2 Mo at 2.62 Å", "adatom's_Bader_charge_e": -0.42, "adatom's_Hirshfeld_moment_muB": 0.0, "change_in_the_work_function_eV": 0.12, "adatom's_rough_share_of_the_motion_along_the_path": 0.68, "atoms_around_the_adatom_A": "Cu 0.00 0.00 0.00; Ga -1.28 -1.81 0.17; Mo 2.14 -0.85 -1.02; Mo -1.52 1.74 -1.02; Mo 1.34 1.89 -1.03; Mo 0.31 0.43 -3.09; Mo 0.37 -3.48 -0.99; Mo -3.40 -0.81 -0.99; Mo -2.37 0.39 -3.10; Mo 1.16 -2.11 -3.10; Mo -1.52 -2.15 -3.08"}, "end of the exchange": {"nearest_neighbours_A": "1 Ga at 2.28, 1 Mo at 2.50, 2 Mo at 2.60, 1 Mo at 2.78, 1 Mo at 2.89, 2 Mo at 2.90, 2 Mo at 2.96", "height_over_the_clean_slab's_outermost_atom_A": -0.3, "most_displaced_atom_of_the_slab": "Ga, by 1.87 Å, with its neighbours 1 Cu at 2.28, 1 Mo at 2.59, 2 Mo at 2.72 Å", "place": "in the place of the atom that it pushed out", "adatom's_Bader_charge_e": -0.54, "adatom's_Hirshfeld_moment_muB": 0.0, "change_in_the_work_function_eV": 0.01, "atoms_around_the_adatom_A": "Cu 0.00 0.00 0.00; Ga -0.91 -1.29 1.64; Mo 0.77 1.09 -2.12; Mo 2.59 -0.23 0.05; Mo -1.08 2.36 0.05; Mo -1.10 -1.55 -2.03; Mo 1.67 2.36 0.01; Mo -2.89 -0.25 0.09; Mo 0.73 -2.81 0.09; Mo -1.92 1.00 -2.02; Mo 1.59 -1.48 -2.02; Mo -2.10 -2.97 0.05; Mo -0.23 3.65 -2.03; Mo 3.52 1.00 -2.03"}, "other site 1": {"energy_over_the_lowest_site_eV": 0.022, "place": "a long bridge (the lattice's own site)", "nearest_neighbours_A": "1 Ga at 2.38, 1 Mo at 2.49, 2 Mo at 2.76", "height_over_the_clean_slab's_outermost_atom_A": 1.51, "most_displaced_atom_of_the_slab": "Ga, by 0.26 Å", "adatom's_Bader_charge_e": -0.26, "adatom's_Hirshfeld_moment_muB": 0.0, "change_in_the_work_function_eV": -0.08, "atoms_around_the_adatom_A": "Cu 0.00 0.00 0.00; Ga 1.03 1.45 -1.58; Mo -1.02 -1.44 -1.76; Mo -1.79 1.23 -1.71; Mo 1.76 -1.27 -1.71; Mo -0.04 -0.05 -3.86"}}, "clean_surface": {"work_function_eV": {"r²SCAN+rVV10": 4.58, "PBEsol": 4.58, "RPBE": 4.31}, "top_layer's_d_band_centre_from_the_Fermi_level_eV": {"r²SCAN+rVV10": {"Mo": -0.1}}}, "free_atom": {"moment_muB": {"r²SCAN+rVV10": 1.0, "PBEsol": 1.0, "RPBE": 1.0}}, "run_times": ["r²SCAN+rVV10 relaxation of a bulk metal in the DFT code (1 atoms): 9 s on 8 vCPUs (AMD EPYC).", "r²SCAN+rVV10 relaxation of a clean slab (64 atoms): 372 s on 16 vCPUs (AMD EPYC).", "search for sites and paths on the learned potential PET-MAD-S v1.6.0 (65 atoms): 278 s on 8 vCPUs (Intel Xeon).", "r²SCAN+rVV10 single points that steer the search in the DFT code, 3 runs (65 atoms): 136 to 345 s each on 16 vCPUs (AMD EPYC, Intel Xeon).", "search for sites and paths on the learned potential PET-OMat-S v1.0.0, corrected to the DFT points so far, 3 runs (65 atoms): 119 to 369 s each on 8 vCPUs (AMD EPYC, Intel Xeon).", "r²SCAN+rVV10 points that settle a minimum, and its search for lower states, in the DFT code, 3 runs (65 atoms): 449 to 1,652 s each on 16 vCPUs (AMD EPYC, Intel Xeon).", "r²SCAN+rVV10 points that settle a saddle, and its search for lower states, in the DFT code, 2 runs (65 atoms): 460 to 560 s each on 16 vCPUs (AMD EPYC).", "r²SCAN+rVV10 single point of a clean slab, with the search for lower states, in the DFT code (64 atoms): 580 s on 16 vCPUs (Intel Xeon).", "r²SCAN+rVV10 states of a free atom in the DFT code (1 atoms): 31 s on 8 vCPUs (AMD EPYC).", "r²SCAN+rVV10 single points for the adatom's vibrations in the DFT code, 2 runs (65 atoms): 647 to 673 s each on 16 vCPUs (Intel Xeon).", "PBEsol relaxation of a bulk metal in the DFT code (1 atoms): 7 s on 8 vCPUs (AMD EPYC).", "PBEsol relaxation of a clean slab, 2 runs (64 atoms): 37 to 193 s each on 16 vCPUs (AMD EPYC).", "PBEsol single point of a clean slab, with the search for lower states, in the DFT code (64 atoms): 189 s on 16 vCPUs (AMD EPYC).", "PBEsol states of a free atom in the DFT code (1 atoms): 11 s on 8 vCPUs (AMD EPYC).", "PBEsol points that settle a minimum, and its search for lower states, in the DFT code, 2 runs (65 atoms): 197 to 300 s each on 16 vCPUs (AMD EPYC 9R45, Intel Xeon).", "PBEsol points that settle a saddle, and its search for lower states, in the DFT code, 2 runs (65 atoms): 283 to 339 s each on 16 vCPUs (AMD EPYC, Intel Xeon).", "RPBE relaxation of a bulk metal in the DFT code (1 atoms): 7 s on 8 vCPUs (AMD EPYC).", "RPBE relaxation of a clean slab, 2 runs (64 atoms): 32 to 281 s each on 16 vCPUs (Intel Xeon).", "RPBE single point of a clean slab, with the search for lower states, in the DFT code (64 atoms): 425 s on 16 vCPUs (Intel Xeon).", "RPBE states of a free atom in the DFT code (1 atoms): 11 s on 8 vCPUs (AMD EPYC).", "RPBE points that settle a minimum, and its search for lower states, in the DFT code, 2 runs (65 atoms): 267 to 723 s each on 16 vCPUs (Intel Xeon).", "RPBE points that settle a saddle, and its search for lower states, in the DFT code, 2 runs (65 atoms): 317 to 383 s each on 16 vCPUs (AMD EPYC, Intel Xeon)."]}